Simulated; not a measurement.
{"title": "On GaN(0001), with three Cl for every four top Ga atoms, one Ga atom takes 1 I in exchange for the surface's halide", "sort": "ligand exchange", "process": "A model of a step in thermal atomic layer etching. Materials and reagents are varied systematically, so this pair needn't be a known or workable etch.", "surface": "GaN(0001), with three Cl for every four top Ga atoms. The reacting atom is one of the top Ga atoms, chosen for its bonds to Cl. It starts with 3 N and 2 Cl as neighbours, of which no Cl is terminal.", "notation": "Each energy is that of its equation's right side less the left, so it's negative where energy is released. What isn't in square brackets is a gas.", "series": [{"series": "On chlorides, heavier halides and chlorinated surfaces, a metal atom takes 1 I in exchange for the surface's halide", "what_changes": "the surface", "here": "GaN(0001), with three Cl for every four top Ga atoms"}, {"series": "On GaN(0001), with three Cl for every four top Ga atoms, one Ga atom takes 1 of an anionic ligand in exchange for the surface's halide", "what_changes": "the ligand", "here": "I"}, {"series": "On GaN(0001), with three Cl for every four top Ga atoms, one Ga atom takes one I after another", "what_changes": "their number", "here": 1}], "method": {"slab": "The slab was cut from the bulk crystal, with 4 bilayers, and H on three in four of the back's N atoms, which fills its bands. The lowest 2 bilayers and those H are held. For this record DFT relaxed all but the 57 held atoms of the slab's 114 (Ga₄₈N₄₈H₉Cl₉), in a periodic cell of 11.01 by 11.01 Å at 120° (1.05 nm²) that is 32.5 Å high.", "dft": "Plane-wave PAW DFT in our DFT code, with a cutoff of 570 eV (around which the plane waves fade out), a 2×2 mesh of k-points shifted from Γ by 0.5 and 0.5 of a step, Gaussian smearing of 0.02 eV and a dipole correction. Each gas is one molecule in a box, at the same cutoff. Structures were converged on r²SCAN+rVV10's own forces, to 0.03 eV/Å unless a doubt says otherwise, by our optimiser, in which a learned potential only chooses the next point. Each energy is then a single point with a search for lower electronic states, magnetic ones included. The values in HSE06-D3(BJ), rev-vdW-DF2, RPBE and ωB97M-V are such single points on r²SCAN+rVV10's structures, and not those methods' own minima or saddles. RPBE has no dispersion term, so can put a state that dispersion binds, as it does a large adsorbed molecule, far too high.", "search": "Each changed surface was searched with the potential PET-MAD-S 1.6, learned from r²SCAN without spin, with D3(BJ) added, in 144 relaxations from random starts, short hot dynamics, ligands placed anew and hops of anions. Only forms in which every ligand is whole and bonded to the reacting atom, and no other metal atom has moved by over 1.6 Å, were counted. Molecules' shapes and spins were searched with the learned potential OrbMol-v2. DFT relaxed the lowest one or few of each, and its own lowest is given. A lower form may exist."}, "known_errors": ["This sort missed our check against the temperatures at which chlorosilanes and TiCl₄ begin to etch fluoride powders, which tests only an order. Over 17 cases, the energy of an atom's whole removal from one flat face in r²SCAN+rVV10 put 28 of 38 like pairs (74%) in the measured order, where the mark was 75% and chance gives 50%. Those cases rest on seven slabs, and no other ligand or sort of surface was tested.", "A search with twice the effort and another seed led DFT to a form of one of the changed surfaces over 0.1 eV lower in 11 of 46 repeated cases (by up to 1.33 eV). Those repeats were made without any deeper search. On halides, slabs with 1.5 to 2.1 times the atoms changed 12 cases' energies by 0.076 eV on average (2.1% of their mean size), and by at most 0.22. VASP, on the same structures and where it found the same total moments, changed 26 cases' energies by 0.035 eV on average (1.3% of their mean size), and by at most 0.18. A finer k-mesh changed 24 cases' energies by 0.007 eV on average (0.2% of their mean size), and by at most 0.08.", "With two or more ligands on the atom, one search alone can miss a far lower form. ", "Molecules and crystals passed our check of the changes between like cases, against measured or tabulated enthalpies, which include the vibrations that these energies lack. r²SCAN+rVV10's mean errors, with their shares of the enthalpies' mean size, were 0.17 eV (5%) for 19 sublimations of halides, 0.10 eV (9%) for 13 gaseous dimers and adducts, 0.31 eV (33%) for 9 gas reactions that each exchange two to four F for Cl (half of it from InF₃ alone) and 0.33 eV (35%) for 4 reactions that form gaseous acetylacetonates. In the first two groups its values mostly lie above the enthalpies. On r²SCAN+rVV10's structures the four shares were 4, 8, 50 and 52% in HSE06-D3(BJ); 11, 10, 39 and 46% in rev-vdW-DF2; 43, 42, 41 and 53% in RPBE; 4, 5, 35 and 24% in ωB97M-V.", "Energies are electronic ones, extrapolated to no smearing, with no zero-point, thermal or entropy terms and no spin–orbit coupling. They hold for this slab and coverage, and the slab's size wasn't varied for this case.", "These are differences between minima. No barrier was calculated, nor any decomposition of the ligands, and each gas is the one written molecule, though some would condense or form larger ones."], "doubts": ["The slab is undoped, so the field of the crystal's spontaneous polarisation isn't screened by carriers."], "values": [{"quantity": "energy to take up the last ligand from its acid", "definition": "[the starting surface] + HI → [the surface with 1 I on its Ga atom and 1 Cl fewer] + HCl", "eV": {"r²SCAN+rVV10": -0.19, "HSE06-D3(BJ)": -0.38, "rev-vdW-DF2": -0.21, "RPBE": -0.1, "ωB97M-V": -0.27}, "agreement": "The 4 methods with dispersion agree on the sign, and span 0.19 eV, or 100% of r²SCAN+rVV10's value. RPBE, without dispersion, has the same sign as r²SCAN+rVV10."}], "states": {"about": "All of these are r²SCAN+rVV10's, unless a key names another method. An atom's number is its place in the cell, and a bonded neighbour is any atom within about 1.3 times the sum of the covalent radii. A slab's gap and edges are those of the whole thin slab at its k-points, surface states and underside included, so they aren't the material's own. Those points omit Γ, so they can overstate even the slab's gap, and serve only to compare states. The dipole is the whole cell's, and is positive where its positive end is on top. Numbers differ from state to state. Positions are those of the reacting atom, its ligands and their bonded neighbours, or of the atoms around a vacancy, with the vacuum along +z.", "each": [{"state": "the starting surface", "formula": "Ga₄₈N₄₈H₉Cl₉", "bonded_neighbours_Å": {"Ga90": "N74 1.95, N78 1.97, N81 1.98, Cl111 2.58, Cl107 2.64"}, "bonds_that_tie_it_to_the_surface_Å": {"Ga90": [1.95, 1.97, 1.98, 2.58, 2.64]}, "bader_charges_e": {"Ga90": 1.68}, "gap_eV": {"r²SCAN+rVV10": 3.03, "HSE06-D3(BJ)": 3.75}, "band_edges_from_the_vacuum_eV": {"r²SCAN+rVV10": {"highest_filled": -7.92, "lowest_empty": -4.89}, "HSE06-D3(BJ)": {"highest_filled": -8.5, "lowest_empty": -4.75}}, "dipole_e_Å": -2.03, "positions_Å": "N74 3.71 -0.10 14.73; N78 3.63 3.10 14.79; N81 6.39 1.68 14.70; Ga90 4.57 1.50 15.44; Cl107 2.76 0.96 17.29; Cl111 6.00 0.35 17.26"}, {"state": "the surface with 1 I on its Ga atom and 1 Cl fewer", "formula": "Ga₄₈N₄₈H₉ICl₈", "other_starts_relaxed_by_dft_lie_higher_by_eV": [0.0, 0.0, 0.0], "bonded_neighbours_Å": {"Ga90": "N81 1.94, N74 1.96, N78 1.97, I114 2.71"}, "bonds_that_tie_it_to_the_surface_Å": {"Ga90": [1.94, 1.96, 1.97]}, "ligands'_bonds_to_metal_atoms_Å": ["I: I114–Ga90 2.71, I114–Ga91 2.71"], "rise_from_its_starting_place_Å": -0.04, "bader_charges_e": {"Ga90": 1.56, "I114": -0.3}, "gap_eV": {"r²SCAN+rVV10": 2.64, "HSE06-D3(BJ)": 3.26}, "band_edges_from_the_vacuum_eV": {"r²SCAN+rVV10": {"highest_filled": -7.44, "lowest_empty": -4.8}, "HSE06-D3(BJ)": {"highest_filled": -7.92, "lowest_empty": -4.66}}, "dipole_e_Å": -1.98, "positions_Å": "N74 3.77 -0.01 14.78; N78 3.58 3.18 14.69; N81 6.42 1.64 14.74; Ga90 4.59 1.65 15.41; Ga91 4.59 4.71 15.41; I114 4.55 3.18 17.65"}, {"state": "HI", "formula": "HI", "bonded_neighbours_Å": {"H1": "I2 1.61"}, "bader_charges_e": {"H1": -0.06, "I2": 0.06}}, {"state": "HCl", "formula": "HCl", "bonded_neighbours_Å": {"H1": "Cl2 1.28"}, "bader_charges_e": {"H1": 0.29, "Cl2": -0.29}}]}, "run_times": ["r²SCAN+rVV10 relaxation in our DFT code, with the learned potential PET-MAD choosing the steps, 5 runs (114 atoms): 104 to 264 s each on 16 vCPUs (AMD EPYC, Intel Xeon).", "r²SCAN+rVV10 single point in our DFT code, with a search for lower electronic states, 5 runs (114 atoms): 192 to 685 s each on 16 vCPUs (AMD EPYC, Intel Xeon).", "search for low forms with the learned potential PET-MAD and D3(BJ), 2 runs (114 atoms): 798 to 3,644 s each on 16 vCPUs (AMD EPYC).", "rev-vdW-DF2 single point in our DFT code, with a search for lower electronic states, 2 runs (114 atoms): 173 to 491 s each on 16 vCPUs (Intel Xeon).", "RPBE single point in our DFT code, with a search for lower electronic states, 2 runs (114 atoms): 128 to 242 s each on 16 vCPUs (AMD EPYC, Intel Xeon).", "HSE06-D3(BJ) single point in our DFT code, with a search for lower electronic states, 2 runs (114 atoms): 27 to 28 s each on one H100.", "ωB97M-V single point in our DFT code, with a search for lower electronic states, 2 runs (114 atoms): 70 to 77 s each on one H100.", "search for a molecule's low forms with the learned potential OrbMol-v2, 2 runs (2 atoms): 9 s each on 8 vCPUs (AMD EPYC).", "r²SCAN+rVV10 relaxation of a molecule in our DFT code, with the learned potential OrbMol-v2 choosing the steps, 2 runs (2 atoms): 12 to 13 s each on 16 vCPUs (AMD EPYC).", "r²SCAN+rVV10 single point of a molecule in our DFT code, with a search for lower electronic states, 2 runs (2 atoms): 37 to 56 s each on 8 vCPUs (AMD EPYC).", "rev-vdW-DF2 single point of a molecule in our DFT code, with a search for lower electronic states, 2 runs (2 atoms): 21 s each on 8 vCPUs (AMD EPYC).", "RPBE single point of a molecule in our DFT code, with a search for lower electronic states, 2 runs (2 atoms): 9 to 11 s each on 8 vCPUs (AMD EPYC).", "HSE06-D3(BJ) single point of a molecule in our DFT code, with a search for lower electronic states, 2 runs (2 atoms): 17 to 23 s each on 8 vCPUs (AMD EPYC).", "ωB97M-V single point of a molecule in our DFT code, with a search for lower electronic states, 2 runs (2 atoms): 60 to 90 s each on 8 vCPUs (AMD EPYC)."]}